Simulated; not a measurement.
{"formula": "C15H10N2O2S", "space_group": "Cc", "property": "band gap", "method": {"name": "HSE06, without phonons or spin–orbit coupling, but for the values that name the coupling", "program": "dft", "known_error": ""}, "notes": ["HSE06's band edges were sought on its k-mesh, at points where the ground state's bands lie at or near their edges, and where its own levels pointed to a narrower gap. So a place that symmetry doesn't fix is usually taken from those bands, and is only rough.", "Coordinates of k are in the reciprocal axes of the conventional cell."], "structure": {"cell": {"a": 10.568, "b": 15.269, "c": 8.41, "beta": 109.67}, "sites": [["C", "4a", 0, -0.0027, 0], ["C", "4a", 0.016, 0.2913, 0.3681], ["C", "4a", 0.0451, 0.2818, 0.5413], ["C", "4a", 0.1817, 0.4092, 0.0791], ["C", "4a", 0.1938, 0.4998, 0.5971], ["C", "4a", 0.2074, 0.0797, 0.6001], ["C", "4a", 0.2707, 0.3535, 0.194], ["C", "4a", 0.2957, 0.4619, 0.7307], ["C", "4a", 0.3194, 0.1215, 0.8604], ["C", "4a", 0.3509, 0.1318, 0.0343], ["C", "4a", 0.3715, 0.3918, 0.3275], ["C", "4a", 0.3836, 0.482, 0.345], ["C", "4a", 0.403, 0.1601, 0.7792], ["C", "4a", 0.4636, 0.1802, 0.1231], ["C", "4a", 0.4786, 0.3513, 0.4684], ["H", "4a", 0.0777, 0.2609, 0.3038], ["H", "4a", 0.1014, 0.3817, 0.9744], ["H", "4a", 0.131, 0.0239, 0.3671], ["H", "4a", 0.1322, 0.2441, 0.6138], ["H", "4a", 0.1226, 0.458, 0.5056], ["H", "4a", 0.2609, 0.2831, 0.1798], ["H", "4a", 0.2861, 0.1035, 0.0968], ["H", "4a", 0.3052, 0.3913, 0.7448], ["H", "4a", 0.4721, 0.461, 0.0948], ["H", "4a", 0.4868, 0.191, 0.2571], ["O", "4a", 0.0464, 0.0838, 0.0736], ["O", "4a", 0.5099, 0.2754, 0.498], ["N", "4a", 0.1057, 0.0475, 0.4661], ["N", "4a", 0.21, 0.0757, 0.756], ["S", "4a", 0.3381, 0.1373, 0.5633]], "relaxed_in": "r²SCAN+rVV10", "starting_structure": "a measured one from the Crystallography Open Database"}, "values": {"band_gap_eV": 3.8, "gap_type": "indirect", "valence_top_at": "zone-boundary point k = (0, 1, 0)", "conduction_bottom_at": "Γ", "least_direct_gap_eV": 3.84, "least_direct_gap_at": "near k = (0, 0.5, 0)", "band_gap_with_spin_orbit_eV": 3.8}, "ground_state": {"method": "r²SCAN+rVV10", "program": "dft", "energy_above_hull_meV_per_atom": 220, "band_gap_eV": 3.02, "magnetic_order": "none"}, "notes_on_the_results": {"notes": ["Spin–orbit coupling doesn't change the gap in r²SCAN on this structure, and so is taken not to change HSE06's.", "The remaining notes are on the crystal's structure and ground state.", "Its volume ends 6% smaller than in the measured structure from which it began. The calculation leaves out thermal and zero-point expansion."]}, "run_times": {"this_property": ["HSE06 single point with band energies (60 atoms, 12 k-points, bands at 4 k-points): 42 s on 16 vCPUs (AMD EPYC).", "r²SCAN single point, 2 runs (60 atoms): 10 s (18 k-points) and 32 s (80 k-points) on 16 vCPUs.", "r²SCAN single point with band energies, 2 runs (60 atoms, 18 k-points): 17 s (bands at 20 k-points) and 68 s (bands at 44 k-points) on 16 vCPUs.", "r²SCAN+SOC single point with band energies (60 atoms, 18 k-points, with a search for the band edges over many further k-points): 2.4 min on 16 vCPUs (AMD EPYC).", "Together these used 84 vCPU-minutes.", "Of these, the runs added for a study of the band edges with spin–orbit coupling (methods run: r²SCAN, r²SCAN+SOC) used 73 vCPU-minutes.", "A calculation may also rest on runs that weren't added for it."]}}